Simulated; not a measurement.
{"material": "amorphous SiO₂/largely crystalline HfO₂ with an oxide layer of Th, at 3.6×10¹⁴ cations/cm²", "family": "thinner and thicker dipole layers between amorphous silica and largely crystalline hafnia", "design": {"dopant": "Th", "codopant": null, "share": 50, "cations": 4}, "added_cations_1e14_per_cm2": {"Th": 3.63}, "method": "Learned potentials made this structure. NEP89 quenched the two films, and PET-MAD relaxed them, and then, with every mass set to 25 u, melted the middle of the stack at 5000 K, held it at 3200 K for 4.5 ps, cooled it to 1400 K in 9 ps and then to 100 K, and relaxed it. r²SCAN at 500 eV (PAW, Γ point, dipole correction) then relaxed it for up to 12 steps, towards 0.12 eV/Å. Atoms tagged 0 stayed where the potentials put them, and those tagged 2 moved as one body. The undoped stacks' and crystalline oxides' values were calculated beforehand in the DFT code, with the same PAW files. A threshold shift is the vacuum step of a blank, which is the same stack with a layer of HfO₂, less this stack's. The blank's layer has as many cations as this one. What HSE06 adds to the blank is taken from a blank with eight. No cell was tested for whether bonds still join the silica to the hafnia.", "check_against_measurements": "At this dose the method failed its check. With La, Al and Y, mean shifts from the blank were 0.165 V off, where predicting no shift gives 0.166, though the three came out in the measured order. From the stack with no layer, which wasn't the check's zero, they were 0.05 V off. The measured values were interpolated or scaled from other doses, and the other elements and quantities are unchecked at this one. No measured shift was compared for Th.", "limits": "There is no silicon channel, gate metal or fixed charge, and the layer was put at the interface by hand. The potentials have no explicit long-range electrostatics. PET-MAD's energies favour large dipoles more than r²SCAN's do, so it probably exaggerates differences between layers. The slab's free faces can set its gap. The melt's height is fixed by an assumed volume for each oxide, which the added thickness mostly repeats.", "note": "This is one small glass. Its step scatters from glass to glass by 0.6 to 1.2 V, depending on the layer, so only the mean of many is a prediction. A state's shares are as the DFT code divides it among the atoms, and another division would give other shares.", "zero_of_the_shifts": "The blank only adds HfO₂ to HfO₂, which should shift nothing, yet its vacuum step lies 0.21 ± 0.05 V from that of the stack with no layer, for an unknown cause. So the zero of these shifts is unsure by about that much, and those from the blank were mostly more negative than the measured ones.", "threshold_shift_of_all_cells_V": {"mean": -0.391, "standard_error": 0.071, "cells": 128, "mean_from_the_stack_with_no_layer": -0.178}, "r2SCAN": {"vacuum_step_hafnia_less_silica_eV": -1.438, "slab_gap_eV": 4.068, "highest_filled_state_shares": {"Si": 0.0, "O": 0.95, "Hf": 0.04, "Th": 0.01}, "lowest_empty_state_shares": {"Si": 0.02, "O": 0.42, "Hf": 0.09, "Th": 0.47}, "threshold_shift_V": -0.778, "largest_force_left_eV_per_angstrom": 0.064, "dopants": {"Th": {"effective_coordination_number": 5.42, "oxygen_bond_angstrom": 2.331, "share_of_its_oxygens_on_Si": 0.4, "share_of_its_oxygens_on_Hf": 0.65}}, "Si_O_Si_bridges": 43, "oxygens_on_one_Si": 10, "O_O_bonds": 0}, "structure_from_the_learned_potentials": {"cell_angstrom": [10.5, 10.5, 28.0], "elements": "Si O Si Si Si O O Si O O Si O O O O O Si O Si O O O O Si O Si Si O O O O Si O O O Si Si Si O O O Si Si Si Si O Si O O O O O O Si O O Si O O O O O O O O O Si O O Si O O Hf Hf O O O O Hf O Hf O O O O O O O Hf O O O O Hf Hf O O O Hf Hf O O Hf Hf O O O Hf O O O O O O O Hf Hf O Hf O O O O O O O O Hf O Hf O Hf Hf O O Hf O Hf O Hf O Hf Hf O O O O Th O Th Th Th O O O O", "tags": "000101000001100001110101011000110100001110110110101011000011010011101011212221211122111211212222122122212211221122212211112211121211211221221111111111111111", "positions_angstrom": [[4.517, 4.554, 6.21], [3.075, 4.313, 6.903], [4.161, 9.939, 6.227], [6.759, 3.986, 13.728], [8.043, 7.101, 6.293], [3.965, 0.779, 10.35], [4.951, 3.144, 5.554], [3.866, 0.668, 8.708], [1.1, 3.578, 8.57], [8.564, 9.489, 8.659], [5.426, 1.963, 6.57], [0.449, 7.443, 13.153], [2.624, 7.356, 16.66], [9.339, 2.092, 8.298], [1.422, 2.11, 6.463], [8.844, 5.83, 5.696], [1.598, 0.598, 7.043], [2.984, 4.688, 13.736], [3.073, 9.548, 14.039], [9.7, 8.105, 10.825], [9.036, 8.365, 6.355], [4.013, 4.641, 11.142], [6.899, 2.22, 7.136], [10.346, 4.161, 11.773], [2.257, 0.732, 8.522], [5.437, 5.41, 11.161], [8.898, 9.468, 10.293], [7.51, 6.721, 7.79], [4.508, 1.939, 7.924], [8.569, 0.456, 6.401], [3.203, 0.082, 12.826], [9.653, 7.22, 12.245], [5.689, 4.797, 7.317], [6.952, 8.904, 15.437], [2.621, 10.382, 6.008], [6.006, 6.187, 8.089], [9.541, 4.578, 6.412], [8.461, 1.982, 6.917], [5.099, 6.896, 11.673], [5.952, 5.734, 9.661], [9.565, 0.317, 10.969], [9.264, 9.726, 7.191], [2.913, 4.123, 12.206], [4.92, 7.637, 13.059], [1.624, 3.633, 7.017], [8.249, 7.794, 12.954], [7.37, 9.154, 12.596], [5.227, 0.574, 5.756], [6.422, 4.618, 12.233], [0.638, 4.596, 6.152], [1.401, 1.12, 11.245], [5.017, 7.252, 7.368], [9.552, 5.556, 12.112], [2.959, 1.106, 11.607], [9.304, 4.631, 8.045], [4.519, 5.859, 5.219], [5.155, 7.275, 5.742], [0.322, 10.137, 7.236], [5.261, 6.691, 14.289], [7.802, 10.497, 13.377], [6.736, 7.377, 5.358], [0.046, 5.208, 14.929], [4.384, 8.617, 5.321], [4.37, 9.854, 7.867], [7.961, 2.89, 13.973], [9.629, 3.694, 10.417], [10.494, 1.107, 12.105], [8.979, 3.137, 5.895], [5.795, 8.983, 12.967], [10.008, 3.449, 8.93], [4.109, 10.039, 15.19], [10.242, 2.72, 12.549], [3.61, 2.966, 21.261], [1.974, 4.211, 18.5], [8.853, 1.555, 20.776], [3.612, 1.594, 22.735], [1.862, 4.084, 20.959], [3.806, 0.161, 18.766], [0.111, 2.97, 21.256], [7.96, 2.427, 16.714], [5.394, 1.373, 18.653], [8.791, 4.745, 17.229], [5.358, 1.556, 20.775], [3.608, 6.854, 22.706], [0.45, 2.86, 19.065], [10.427, 7.966, 19.115], [1.869, 9.464, 17.788], [1.865, 9.341, 20.947], [5.227, 6.547, 18.688], [3.244, 2.534, 12.36], [7.11, 4.415, 22.779], [5.438, 7.936, 17.163], [3.607, 4.412, 22.781], [0.113, 8.224, 21.227], [5.358, 5.562, 22.345], [8.858, 4.081, 20.964], [7.403, 5.112, 14.774], [3.616, 9.65, 22.765], [8.863, 0.3, 22.353], [3.821, 9.299, 17.172], [5.358, 4.082, 20.969], [0.112, 4.414, 22.774], [7.113, 8.221, 21.231], [1.888, 0.964, 18.7], [0.109, 6.854, 22.699], [5.356, 6.809, 20.753], [0.083, 0.382, 13.522], [8.987, 6.403, 18.61], [5.367, 9.339, 20.95], [1.862, 6.814, 20.749], [0.007, 2.345, 15.653], [5.488, 3.123, 14.307], [7.107, 1.596, 22.736], [0.114, 9.652, 22.765], [0.112, 1.595, 22.726], [8.762, 1.453, 18.457], [3.614, 8.222, 21.229], [7.107, 6.854, 22.708], [6.893, 4.043, 17.558], [3.737, 8.089, 19.09], [7.261, 0.256, 18.924], [5.254, 2.672, 17.062], [8.854, 6.81, 20.75], [7.117, 9.651, 22.77], [2.419, 4.334, 16.542], [5.664, 5.493, 16.872], [8.549, 0.035, 16.646], [1.862, 5.562, 22.338], [0.579, 5.701, 18.335], [7.107, 2.968, 21.262], [3.392, 5.601, 18.84], [6.661, 6.888, 15.65], [8.86, 5.562, 22.34], [7.059, 5.454, 19.006], [7.042, 2.77, 19.142], [5.365, 0.3, 22.354], [1.866, 1.558, 20.774], [9.263, 3.812, 15.42], [8.862, 9.339, 20.948], [1.866, 0.3, 22.351], [5.665, 0.022, 17.09], [7.24, 9.154, 17.546], [1.809, 7.395, 18.549], [2.289, 1.406, 16.734], [8.295, 7.375, 17.0], [7.433, 9.357, 10.989], [1.733, 9.207, 14.848], [1.726, 6.511, 14.736], [3.377, 8.072, 13.354], [6.842, 0.805, 15.114], [0.276, 0.199, 15.768], [3.523, 2.918, 15.474], [10.461, 0.484, 18.263], [1.436, 4.493, 11.644], [3.375, 2.711, 19.094], [7.084, 7.981, 19.175]]}, "structure_after_r2SCAN": {"cell_angstrom": [10.5, 10.5, 28.0], "elements": "Si O Si Si Si O O Si O O Si O O O O O Si O Si O O O O Si O Si Si O O O O Si O O O Si Si Si O O O Si Si Si Si O Si O O O O O O Si O O Si O O O O O O O O O Si O O Si O O Hf Hf O O O O Hf O Hf O O O O O O O Hf O O O O Hf Hf O O O Hf Hf O O Hf Hf O O O Hf O O O O O O O Hf Hf O Hf O O O O O O O O Hf O Hf O Hf Hf O O Hf O Hf O Hf O Hf Hf O O O O Th O Th Th Th O O O O", "tags": "000101000001100001110101011000110100001110110110101011000011010011101011212221211122111211212222122122212211221122212211112211121211211221221111111111111111", "positions_angstrom": [[4.517, 4.554, 6.21], [3.075, 4.313, 6.903], [4.161, 9.939, 6.227], [6.615, 4.083, 13.658], [8.043, 7.101, 6.293], [3.926, 0.857, 10.342], [4.951, 3.144, 5.554], [3.866, 0.668, 8.708], [1.1, 3.578, 8.57], [8.564, 9.489, 8.659], [5.426, 1.963, 6.57], [0.275, 7.516, 13.16], [2.515, 7.544, 16.559], [9.339, 2.092, 8.298], [1.422, 2.11, 6.463], [8.844, 5.83, 5.696], [1.598, 0.598, 7.043], [2.912, 4.803, 13.63], [2.879, 9.645, 13.926], [9.621, 8.175, 10.826], [9.036, 8.365, 6.355], [3.898, 4.709, 11.038], [6.899, 2.22, 7.136], [10.236, 4.251, 11.749], [2.257, 0.732, 8.522], [5.304, 5.512, 11.104], [8.842, 9.533, 10.282], [7.51, 6.721, 7.79], [4.508, 1.939, 7.924], [8.569, 0.456, 6.401], [2.974, 0.151, 12.695], [9.508, 7.285, 12.222], [5.689, 4.797, 7.317], [6.774, 9.094, 15.286], [2.621, 10.382, 6.008], [6.006, 6.187, 8.089], [9.541, 4.578, 6.412], [8.461, 1.982, 6.917], [4.884, 7.012, 11.517], [5.934, 5.763, 9.648], [9.476, 0.401, 10.945], [9.264, 9.726, 7.191], [2.795, 4.224, 12.11], [4.761, 7.778, 12.898], [1.624, 3.633, 7.017], [8.082, 7.856, 12.907], [7.247, 9.241, 12.512], [5.227, 0.574, 5.756], [6.275, 4.784, 12.211], [0.638, 4.596, 6.152], [1.282, 1.29, 11.098], [5.017, 7.252, 7.368], [9.403, 5.631, 12.039], [2.828, 1.215, 11.511], [9.304, 4.631, 8.045], [4.519, 5.859, 5.219], [5.155, 7.275, 5.742], [0.322, 10.137, 7.236], [5.152, 6.83, 14.111], [7.717, 10.59, 13.25], [6.736, 7.377, 5.358], [-0.081, 5.262, 14.773], [4.384, 8.617, 5.321], [4.37, 9.854, 7.867], [7.87, 3.053, 13.794], [9.568, 3.706, 10.399], [10.42, 1.221, 12.04], [8.979, 3.137, 5.895], [5.649, 9.114, 12.81], [10.008, 3.449, 8.93], [3.926, 10.213, 15.03], [10.194, 2.822, 12.545], [3.425, 3.208, 21.089], [1.791, 4.436, 18.314], [8.668, 1.797, 20.603], [3.427, 1.836, 22.563], [1.678, 4.326, 20.786], [3.633, 0.372, 18.623], [-0.074, 3.211, 21.084], [7.703, 2.601, 16.529], [5.217, 1.598, 18.487], [8.646, 4.895, 17.127], [5.174, 1.797, 20.603], [3.423, 7.095, 22.534], [0.276, 3.108, 18.898], [10.23, 8.184, 18.938], [1.677, 9.675, 17.627], [1.68, 9.582, 20.775], [5.018, 6.75, 18.53], [3.1, 2.629, 12.303], [6.926, 4.656, 22.607], [5.276, 8.154, 17.017], [3.422, 4.653, 22.609], [-0.072, 8.466, 21.055], [5.174, 5.804, 22.172], [8.674, 4.323, 20.792], [7.157, 5.156, 14.816], [3.431, 9.892, 22.593], [8.678, 0.541, 22.18], [3.644, 9.505, 17.031], [5.173, 4.324, 20.797], [-0.072, 4.656, 22.602], [6.928, 8.462, 21.059], [1.72, 1.185, 18.572], [-0.075, 7.096, 22.527], [5.171, 7.051, 20.581], [0.08, 0.492, 13.447], [8.8, 6.598, 18.452], [5.183, 9.58, 20.778], [1.678, 7.055, 20.576], [-0.236, 2.42, 15.644], [5.383, 3.123, 14.166], [6.923, 1.838, 22.564], [-0.07, 9.893, 22.593], [-0.073, 1.837, 22.554], [8.578, 1.677, 18.285], [3.43, 8.463, 21.056], [6.923, 7.096, 22.535], [6.7, 4.271, 17.359], [3.559, 8.316, 18.928], [7.081, 0.481, 18.768], [5.024, 2.914, 16.924], [8.67, 7.052, 20.577], [6.932, 9.893, 22.598], [2.255, 4.531, 16.361], [5.426, 5.716, 16.73], [8.402, 0.215, 16.52], [1.677, 5.804, 22.165], [0.412, 5.933, 18.137], [6.923, 3.21, 21.09], [3.198, 5.814, 18.717], [6.475, 7.082, 15.526], [8.675, 5.804, 22.168], [6.863, 5.675, 18.821], [6.864, 3.004, 18.96], [5.18, 0.542, 22.182], [1.681, 1.799, 20.601], [9.112, 3.931, 15.317], [8.678, 9.581, 20.776], [1.681, 0.542, 22.179], [5.49, 0.245, 16.928], [7.066, 9.364, 17.404], [1.627, 7.614, 18.41], [2.116, 1.559, 16.572], [8.132, 7.564, 16.831], [7.349, 9.418, 10.908], [1.58, 9.252, 14.773], [1.62, 6.59, 14.676], [3.223, 8.18, 13.24], [6.698, 0.955, 14.941], [0.138, 0.284, 15.717], [3.356, 3.036, 15.33], [10.286, 0.701, 18.198], [1.317, 4.625, 11.583], [3.173, 2.925, 18.925], [6.933, 8.196, 19.012]]}, "run_times": ["melt and quench of 2 cells with the learned potential PET-MAD, 64 runs (156 atoms): 2,173 to 4,870 s each on 4 vCPUs (AMD EPYC, Intel Xeon).", "r²SCAN relaxation, 128 runs (156 atoms): 116 to 802 s each on 16 vCPUs (AMD EPYC, Intel Xeon).", "HSE06 single point, 4 runs (156 atoms): 356 to 681 s each on 16 vCPUs (AMD EPYC, Intel Xeon)."]}